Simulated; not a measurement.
{"formula": "NiCr2Se4", "space_group": "C2/m", "property": "lattice thermal conductivity", "of": {"temperature_K": 600}, "method": {"name": "the phonons' Boltzmann equation with three-phonon, four-phonon and isotope scattering but none by spins, and wave-like tunnelling between branches, on forces from r²SCAN", "program": "The DFT code, phono3py 4.13 and FourPhonon 1.3, with our own scripts for the force constants", "known_error": "In our test of r²SCAN near 300 K on 44 crystals that are bonded in three dimensions, it lay typically 13% above single crystals' measured values and 50% above polycrystals', and one in ten was off by a factor of 2. None of those was a metal or a magnet, or held hydrogen."}, "notes": ["The crystal is taken as perfectly ordered, and any mixing of its elements on one kind of site, as in a solid solution, would usually lower the conductivity, and greatly if their masses differ widely.", "The conductivity is a mean over directions, for the perfect lattice as it is at 0 K, whether or not that survives to this temperature.", "The force constants were fitted to the forces in 100 randomly displaced supercells, without the long-range forces of Born charges, for which the crystal's gap in r²SCAN is too narrow.", "The forces are those of the antiferromagnetic state that was calculated, at 0 K. Heat that the spins carry is left out, and so is their scattering of phonons. That scattering would lower the lattice's part, above all where the spins are disordered. In our test at 300 K, MnF₂, MnO and MnTe, and NiO and Fe₂O₃ with a U, came out at 0.7 to 1.4 times their measured conductivities, but Cr₂O₃ at 3.4 times.", "The strongest bonds set the cubic forces' share, which says little of a loosely held atom.", "The carriers' medians are weighted by the heat that each mode carries, and that of the free path needn't be the product of the other two. These medians follow whichever modes still carry the heat, so more scattering can raise them.", "Branches are counted from the lowest at each wavevector.", "The phonons' mesh has 1,530 wavevectors, and a listed mode's share of the heat is that of all its equivalent wavevectors together. The modes nearest Γ also stand for the longer waves that the mesh misses, so their shares, and those of the lowest frequencies, depend on the mesh.", "Tunnelling between branches is in the conductivity, and is left out of the shares of the heat and of the medians.", "An element's sites are numbered in the order in which the structure lists them.", "The heat capacity and the diffusivity too are the vibrations' alone.", "Wavevectors q are in the reciprocal axes of the conventional cell.", "The remaining notes are on the crystal's structure and ground state.", "r²SCAN's large moments can open a gap in a chalcogenide or pnictide of Fe, Co or Ni that is really a metal, as FeSe is, though a real gap may also be over twice as wide.", "r²SCAN can choose the wrong magnetic order, or give one to a crystal that really has none."], "values": {"conductivity_W_per_m_K": 2.2, "conductivity_by_axis_W_per_m_K": {"a": 1.6, "b": 2.7, "c": 2.2}, "principal_conductivities_W_per_m_K": [1.6, 2.3, 2.7], "isotopically_pure_conductivity_W_per_m_K": 2.2, "conductivity_in_100_nm_grains_W_per_m_K": 1.9, "conductivity_by_axis_within_one_100_nm_grain_W_per_m_K": {"a": 1.4, "b": 2.4, "c": 1.9}, "frequency_below_which_heat_is_carried_in_100_nm_grains_cm-1": {"50%": 72, "90%": 141}, "percent_of_heat_by_the_lowest_three_branches_in_100_nm_grains": 75, "lattice_thermal_diffusivity_mm2_per_s": 1.0, "isochoric_heat_capacity_MJ_per_m3_K": 2.17, "heat_carriers": {"median_free_path_nm": 9.1, "median_speed_km_per_s": 2.4, "median_lifetime_ps": 3.7, "percent_of_heat_capacity_that_carries_half_the_heat": 2.1}, "frequency_below_which_heat_is_carried_cm-1": {"50%": 66, "90%": 131}, "percent_of_heat_by_frequency_cm-1": {"0 to 20": 6, "20 to 40": 19, "40 to 60": 19, "60 to 80": 20, "80 to 100": 15, "100 to 120": 9, "120 to 140": 4, "140 to 160": 3, "160 to 180": 2, "over 180": 4}, "percent_of_heat_by_branch": {"1": 24, "2": 28, "3": 27, "4": 4, "5": 4, "6": 2, "7 to 21": 11}, "modes_that_carry_the_most_heat": [{"branch": 3, "at": "q = (1/5, 0, 0)", "equivalent_wavevectors": 2, "frequency_cm-1": 25, "speed_km_per_s": 4.3, "lifetime_ps": 32, "percent_of_heat": 2.1}, {"branch": 1, "at": "q = (1/5, 1/17, 0)", "equivalent_wavevectors": 4, "frequency_cm-1": 20, "speed_km_per_s": 2.5, "lifetime_ps": 46, "percent_of_heat": 1.8}, {"branch": 3, "at": "q = (0, 1/17, 0)", "equivalent_wavevectors": 2, "frequency_cm-1": 26, "speed_km_per_s": 4.8, "lifetime_ps": 22, "percent_of_heat": 1.7}, {"branch": 3, "at": "q = (0, 1/17, 1/9)", "equivalent_wavevectors": 4, "frequency_cm-1": 42, "speed_km_per_s": 4.8, "lifetime_ps": 9.1, "percent_of_heat": 1.4}, {"branch": 3, "at": "q = (0, 0, 1/9)", "equivalent_wavevectors": 2, "frequency_cm-1": 31, "speed_km_per_s": 4.5, "lifetime_ps": 14, "percent_of_heat": 1.2}, {"branch": 1, "at": "q = (0, 0, 1/9)", "equivalent_wavevectors": 2, "frequency_cm-1": 18, "speed_km_per_s": 2.9, "lifetime_ps": 32, "percent_of_heat": 1.0}, {"branch": 3, "at": "q = (1/5, 0, −1/9)", "equivalent_wavevectors": 2, "frequency_cm-1": 30, "speed_km_per_s": 4.5, "lifetime_ps": 12, "percent_of_heat": 1.0}, {"branch": 3, "at": "q = (1/5, 1/17, −1/9)", "equivalent_wavevectors": 4, "frequency_cm-1": 37, "speed_km_per_s": 4.3, "lifetime_ps": 8.1, "percent_of_heat": 1.0}], "heat_capacity_weighted_anharmonic_linewidth_percent_of_frequency": 3.2, "that_linewidth_without_four_phonon_scattering_percent": 2.1, "cubic_forces_at_classical_thermal_displacements_percent_of_harmonic": 25, "four_phonon_percent_of_heat_carrying_phonons_scattering": 13, "tunnelling_percent_of_conductivity": 10}, "structure": {"cell": {"a": 13.06, "b": 3.639, "c": 6.237, "beta": 117.44}, "sites": [["Ni", "2a", 0, 0, 0], ["Cr", "4i", 0.2597, 0, 0.2793], ["Se", "4i", 0.1196, 0, 0.4489], ["Se", "4i", 0.3672, 0, 0.0248]], "relaxed_in": "r²SCAN", "starting_structure": "a calculated one from the Materials Project"}, "ground_state": {"method": "r²SCAN", "program": "dft", "energy_above_hull_meV_per_atom": 4, "magnetic_order": "antiferromagnetic"}, "notes_on_the_results": {"notes": ["The direction of the lowest principal value lies 14° from a.", "The conductivity would be 18% higher without four-phonon scattering, and unchanged in the relaxation-time approximation.", "Our own correction for the longest sound waves, which phono3py's mesh samples poorly, gives 7% of the conductivity.", "The grains' walls are taken to scatter every phonon. The conductivity in grains includes 0.21 W/(m K) of tunnelling, which was calculated again with the walls' scattering added to the modes' widths. The values by axis within one grain include tunnelling.", "Tunnelling isn't calculated again for the mean values without four-phonon scattering and with one isotope of each element, but is held at 0.21 W/(m K).", "By the fitted force constants, the lowest optical mode at Γ is 110 cm⁻¹, moving the atoms mostly along b, with 69% of its kinetic energy on Se (58% on Se1 and 10% on Se2) and 31% on Cr; and the lowest mode of the waves that double the cell, at the zone-boundary point q = (1, 0, 0), is 55 cm⁻¹, moving the atoms mostly along b, with 67% of its kinetic energy on Se (45% on Se1 and 22% on Se2) and 33% on Cr. A mode can be low because its atoms are heavy, so these shares needn't show which atom is held most loosely.", "A separate calculation of its harmonic spectrum, by frozen waves, found no imaginary mode at its own wavevectors."]}, "run_times": {"this_property": ["Drawing of randomly displaced supercells: 2 s on 4 vCPUs (AMD EPYC).", "r²SCAN single point, 104 runs (spin-polarised): from 37 s (42 atoms, 24 k-points) to 5.6 min (70 atoms, 24 k-points) on 16 vCPUs (AMD EPYC), summing to 3.6 h.", "phono3py and FourPhonon, phonon Boltzmann transport with three-phonon scattering and randomly sampled four-phonon processes, after a fit of force constants to given forces (7 atoms, 1,530 three-phonon q-points): 7.0 min on 16 vCPUs (AMD EPYC).", "Together these used 59 vCPU-hours."]}}